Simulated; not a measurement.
{"formula": "Ca4Al6WO16", "space_group": "I-43m", "property": "the elastic constants, and the bulk, shear and Young's moduli", "method": {"name": "small strains, starting from the crystal as relaxed in r²SCAN", "program": "VASP 6.6.1", "run_in": "r²SCAN", "as_run": ["VASP strained the relaxed crystal, in r²SCAN."], "in_general": "The cell is strained slightly along each independent direction, its atoms are relaxed, and the elastic constants are read from the stresses, in the ground state's own method and magnetic order. The moduli are Hill's means for a dense polycrystal at 0 K. They say how a perfect crystal gives at first, and nothing of when it yields or breaks. Our DFT code, VASP or ABINIT gives the forces and stresses, and our own scripts fit the constants to them. Outside our DFT code they also relax the atoms, and they correct VASP's stress for its cutoff."}, "notes": ["VASP strained the relaxed crystal, in r²SCAN."], "caution": "Some of these results are doubtful; see the notes after them.", "values": {"bulk_modulus_in_GPa": null, "shear_modulus_in_GPa": null, "Young's_modulus_in_GPa": null}, "structure": {"cell": {"a": 9.358}, "sites": [["Ca", "8c", 0.2499, 0.2499, 0.2499], ["Al", "12d", 0.25, 0.5, 0], ["W", "2a", 0, 0, 0], ["O", "8c", 0.1096, 0.1096, 0.1096], ["O", "24g", 0.1541, 0.1541, 0.5422]], "relaxed_in": "r²SCAN", "starting_structure": "a calculated one from the Materials Project"}, "notes_on_the_results": {"notes": ["Stiffness: no reliable result. Two cells with opposite strains lie on average 0.06 meV per atom lower than they would if their stress were linear in the strain, so the stresses give no reliable elastic constants. That happens where the atoms are about to shift off their places, and any strain of that kind tips them.", "A linear fit to the stresses all the same gives, in GPa, C₁₁ = 115, C₁₂ = 76.1, C₄₄ = 57.3 (atoms relaxed under strains of about 1%). Hill's mean of those gives a bulk modulus of 89.0 GPa and a shear modulus of 37.1 GPa. These numbers may be far off, and don't count as results."]}, "run_times": {"this_calculation": ["The learned potential PET-OMat, finite-difference Hessian to precondition DFT's relaxation, 3 runs (27 atoms): 8 to 13 s each on 4 vCPUs (AMD EPYC), summing to 34 s.", "VASP, r²SCAN relaxation in a fixed cell for the elastic constants, 3 runs (27 atoms, 4×4×4 k-mesh): from 5.2 min (2 steps) to 36 min (6 steps) on 16 vCPUs (AMD EPYC), summing to 60 min.", "Together these used 16 vCPU-hours."]}}